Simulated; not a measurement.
{"material": "amorphous Lu₀.₅Sr₀.₅O₀.₉₁N₀.₂₃ on 4H-SiC", "family": "amorphous insulators on GaN and silicon carbide", "design": {"channel": "4H-SiC", "host": "Lu", "guest": "Sr", "share": 0.5, "nitrogen": 0.2}, "what": "one cell of amorphous Lu₀.₅Sr₀.₅O₀.₉₁N₀.₂₃", "formula": "Lu23Sr23N11O41", "method": "Quenched from the melt with the learned potential PET-MAD, which also gave the vibrations, and relaxed with its cell in r²SCAN (our DFT code). The gap with vibrations is from one snapshot, so its difference from the gap at rest is noisy. A gap is at Γ. It passes over one filled level for every 20 anions, and up to as many empty ones that are spread over fewer than ten atoms. The optical permittivity is from r²SCAN in VASP.", "check_against_measurements": {"summary": "Barriers for holes were compared with 18 photoemission values from three groups, mostly of simple oxides on GaN. A change of insulator within one group's values was 0.63 eV off, against 1.03 eV for predicting no change, but among the metal oxides alone it was hardly better than predicting no change. Barriers for electrons failed the same check (1.6 eV off, no better than no change), and oxynitrides, the interface's own dipole and the other properties are unchecked.", "properties": {"barrier for holes": {"bar": "missed, with an error in a change of 0.63 eV, where 0.5 was allowed and predicting no change gives 1.03", "least_change_taken_as_resolved": "0.65 eV"}}, "failed": {"barrier for electrons": "an error in a change of 1.63 eV, against a bar of 0.50 and 1.60 for predicting no change"}}, "known_limit": "Against 12 measured cases on GaN and SiC, ten of this method's conduction edges were within about 0.8 eV, as often high as low. MgO's was about 3 eV too low, and that of an oxide of Al and Ti 1.5 eV too high. So a change in the barrier for electrons between insulators was no better than predicting none.", "caveats": ["By our own rule, a cell is partly crystallised if its cations' strongest Bragg peak is over half a perfect crystal's. Glassy ones have 0.15 to 0.4 of it, and some lie between.", "The hybrid's gaps of these glasses can miss those of real films by about 2 eV either way. Silica's is 9.9 eV against a measured 8.9 (Afanas'ev and Stesmans, 2000), and MgO's barriers on GaN are 2.3 eV for holes and 0.1 for electrons, against a measured 1.2 and 2.8 (Supardan and colleagues, 2019)."], "quench_ps": 13.8, "partly_crystallised": false, "density_g_cm3": 6.277, "optical_permittivity_zz": 3.704, "gap_ev": {"r2scan": 1.849, "hse06": 2.593, "dielectric_dependent_pbe0": 3.447, "dielectric_dependent_pbe0_with_vibrations": 3.317}, "cations": {"Lu": {"anions_around": 4.783, "median_bond_angstrom": 2.185}, "Sr": {"anions_around": 5.174, "median_bond_angstrom": 2.542}}, "largest_force_left_ev_angstrom": 0.05, "structure_from_learned_potential": {"lattice_angstrom": [[12.165, 0.0, 0.0], [0.0, 12.165, 0.0], [0.0, 0.0, 12.165]], "sites_fractional": [["N", 0.7316, 0.0929, 0.769], ["Lu", 0.1433, 0.2135, 0.1816], ["Lu", 0.8375, 0.1723, 0.1746], ["Lu", 0.1813, 0.4262, 0.934], ["O", 0.8745, 0.4301, 0.7821], ["O", 0.0816, 0.0782, 0.2901], ["Sr", 0.0212, 0.6643, 0.1053], ["Lu", 0.7589, 0.7657, 0.6547], ["Lu", 0.5794, 0.3322, 0.4526], ["Sr", 0.6746, 0.3971, 0.1941], ["O", 0.9049, 0.0344, 0.092], ["N", 0.3411, 0.4764, 0.8741], ["Lu", 0.8781, 0.0013, 0.7028], ["Sr", 0.7339, 0.2992, 0.7468], ["O", 0.5709, 0.241, 0.3024], ["O", 0.4702, 0.1929, 0.9862], ["Sr", 0.4998, 0.4995, 0.6942], ["O", 0.2117, 0.5572, 0.4075], ["Lu", 0.5186, 0.8092, 0.2568], ["O", 0.0173, 0.5605, 0.2958], ["Sr", 0.9671, 0.1528, 0.9465], ["Lu", 0.0582, 0.1129, 0.4596], ["O", 0.0861, 0.7766, 0.467], ["O", 0.6188, 0.9857, 0.0174], ["N", 0.6306, 0.4929, 0.3876], ["Sr", 0.4073, 0.5772, 0.0796], ["O", 0.0923, 0.8327, 0.0126], ["O", 0.2214, 0.3573, 0.0884], ["N", 0.182, 0.0357, 0.5509], ["Lu", 0.6278, 0.9974, 0.657], ["Sr", 0.208, 0.3797, 0.496], ["O", 0.2176, 0.6473, 0.1418], ["Sr", 0.8079, 0.6454, 0.2846], ["Sr", 0.4425, 0.1965, 0.6531], ["N", 0.9181, 0.8233, 0.7303], ["O", 0.6053, 0.1365, 0.5213], ["Lu", 0.6068, 0.082, 0.3546], ["Sr", 0.2312, 0.7459, 0.3331], ["Sr", 0.271, 0.1508, 0.9507], ["N", 0.4471, 0.779, 0.0952], ["Sr", 0.8502, 0.888, 0.3915], ["Sr", 0.2903, 0.0199, 0.3435], ["O", 0.4871, 0.9784, 0.2905], ["Sr", 0.4992, 0.7819, 0.5698], ["O", 0.0468, 0.539, 0.9405], ["Lu", 0.9548, 0.3977, 0.2574], ["O", 0.1208, 0.0937, 0.0519], ["O", 0.6382, 0.8401, 0.7484], ["Lu", 0.2696, 0.8116, 0.0585], ["O", 0.7197, 0.3539, 0.561], ["O", 0.4566, 0.9667, 0.6646], ["Sr", 0.2426, 0.6257, 0.7205], ["N", 0.0356, 0.2501, 0.5754], ["O", 0.8335, 0.2926, 0.3141], ["O", 0.3076, 0.149, 0.2004], ["O", 0.2277, 0.8968, 0.1992], ["N", 0.7563, 0.2377, 0.0281], ["O", 0.5472, 0.3194, 0.7772], ["Lu", 0.0408, 0.6105, 0.4707], ["O", 0.9365, 0.8198, 0.2104], ["O", 0.1231, 0.3417, 0.3133], ["N", 0.1837, 0.8257, 0.7364], ["O", 0.5351, 0.4317, 0.06], ["O", 0.3955, 0.6326, 0.6134], ["Lu", 0.3104, 0.9539, 0.754], ["Lu", 0.0534, 0.9551, 0.1504], ["Lu", 0.0546, 0.8738, 0.8467], ["Sr", 0.5319, 0.8439, 0.9161], ["N", 0.0777, 0.5243, 0.6287], ["Lu", 0.0162, 0.377, 0.6991], ["Sr", 0.7675, 0.9033, 0.1244], ["O", 0.4279, 0.3629, 0.5329], ["Lu", 0.0855, 0.886, 0.5966], ["O", 0.3411, 0.9376, 0.9282], ["Lu", 0.1994, 0.4922, 0.2426], ["O", 0.2922, 0.1278, 0.76], ["Lu", 0.1311, 0.1475, 0.6985], ["Sr", 0.4251, 0.5564, 0.4208], ["O", 0.4226, 0.7534, 0.3859], ["Lu", 0.6458, 0.1345, 0.9395], ["N", 0.0272, 0.0372, 0.7859], ["Sr", 0.4378, 0.0226, 0.102], ["O", 0.6889, 0.7989, 0.2731], ["O", 0.9786, 0.284, 0.1254], ["O", 0.7661, 0.0549, 0.299], ["O", 0.9368, 0.011, 0.5314], ["Sr", 0.4194, 0.3038, 0.1832], ["O", 0.7176, 0.8943, 0.5476], ["O", 0.1101, 0.2943, 0.8299], ["O", 0.6594, 0.6202, 0.6362], ["Lu", 0.4703, 0.3583, 0.9234], ["Sr", 0.8808, 0.4097, 0.9863], ["Lu", 0.7384, 0.5237, 0.5206], ["O", 0.3671, 0.4766, 0.2515], ["Sr", 0.9607, 0.6136, 0.777], ["O", 0.8608, 0.6451, 0.4839], ["O", 0.846, 0.4999, 0.1545], ["Sr", 0.8211, 0.2034, 0.4853]]}, "structure_after_r2scan": {"lattice_angstrom": [[12.412, -0.089, -0.017], [-0.089, 12.275, 0.029], [-0.017, 0.029, 11.894]], "sites_fractional": [["N", 0.7328, 0.0886, 0.7723], ["Lu", 0.1405, 0.2148, 0.1833], ["Lu", 0.8374, 0.1736, 0.1774], ["Lu", 0.1809, 0.423, 0.9268], ["O", 0.8704, 0.4336, 0.7763], ["O", 0.0853, 0.0768, 0.2903], ["Sr", 0.0273, 0.663, 0.1017], ["Lu", 0.7476, 0.7649, 0.6712], ["Lu", 0.5815, 0.332, 0.4531], ["Sr", 0.6774, 0.3978, 0.1892], ["O", 0.9039, 0.0337, 0.1003], ["N", 0.3401, 0.4711, 0.8668], ["Lu", 0.8747, 0.9914, 0.6998], ["Sr", 0.7331, 0.2972, 0.7489], ["O", 0.5709, 0.2413, 0.2989], ["O", 0.4699, 0.1937, 0.9918], ["Sr", 0.4992, 0.4961, 0.6909], ["O", 0.2166, 0.5551, 0.4046], ["Lu", 0.5229, 0.8129, 0.2561], ["O", 0.0274, 0.5607, 0.285], ["Sr", 0.9628, 0.1464, 0.9457], ["Lu", 0.0605, 0.1108, 0.4614], ["O", 0.1011, 0.7712, 0.467], ["O", 0.6171, 0.9923, 0.0253], ["N", 0.6309, 0.489, 0.3868], ["Sr", 0.4083, 0.5806, 0.0718], ["O", 0.0929, 0.8346, 0.017], ["O", 0.2193, 0.3546, 0.0845], ["N", 0.1874, 0.0385, 0.5531], ["Lu", 0.6258, 0.0013, 0.6597], ["Sr", 0.2074, 0.3843, 0.4994], ["O", 0.221, 0.6485, 0.1363], ["Sr", 0.8147, 0.6499, 0.2767], ["Sr", 0.4364, 0.1956, 0.6532], ["N", 0.9041, 0.8164, 0.752], ["O", 0.5988, 0.1325, 0.5252], ["Lu", 0.6059, 0.0853, 0.3551], ["Sr", 0.2444, 0.7418, 0.3331], ["Sr", 0.2712, 0.1484, 0.9611], ["N", 0.443, 0.784, 0.0951], ["Sr", 0.8439, 0.8933, 0.3898], ["Sr", 0.2887, 0.0229, 0.346], ["O", 0.4859, 0.9785, 0.2972], ["Sr", 0.4874, 0.7847, 0.5792], ["O", 0.0524, 0.5373, 0.9334], ["Lu", 0.9572, 0.3987, 0.2569], ["O", 0.115, 0.0937, 0.0516], ["O", 0.6179, 0.8347, 0.7458], ["Lu", 0.2678, 0.8154, 0.0594], ["O", 0.7227, 0.3498, 0.5594], ["O", 0.4529, 0.9745, 0.6779], ["Sr", 0.2409, 0.6248, 0.7181], ["N", 0.0279, 0.2463, 0.5753], ["O", 0.8337, 0.2982, 0.3143], ["O", 0.3049, 0.1522, 0.1986], ["O", 0.2272, 0.8983, 0.2039], ["N", 0.7571, 0.2384, 0.0288], ["O", 0.5484, 0.315, 0.7763], ["Lu", 0.047, 0.6085, 0.4638], ["O", 0.9331, 0.8171, 0.2082], ["O", 0.1224, 0.3429, 0.3133], ["N", 0.1825, 0.8253, 0.7369], ["O", 0.5357, 0.4347, 0.0545], ["O", 0.3948, 0.629, 0.6135], ["Lu", 0.3014, 0.962, 0.7535], ["Lu", 0.0532, 0.9545, 0.1534], ["Lu", 0.0534, 0.8708, 0.848], ["Sr", 0.5194, 0.8596, 0.915], ["N", 0.0822, 0.5197, 0.624], ["Lu", 0.0094, 0.377, 0.6943], ["Sr", 0.7716, 0.8983, 0.1099], ["O", 0.43, 0.3625, 0.5311], ["Lu", 0.0931, 0.8885, 0.5907], ["O", 0.3341, 0.9463, 0.9326], ["Lu", 0.2015, 0.4917, 0.2363], ["O", 0.2855, 0.1348, 0.765], ["Lu", 0.1253, 0.1508, 0.7046], ["Sr", 0.4315, 0.5535, 0.4161], ["O", 0.4324, 0.75, 0.3876], ["Lu", 0.6433, 0.1385, 0.942], ["N", 0.0257, 0.0309, 0.7831], ["Sr", 0.4378, 0.0259, 0.1073], ["O", 0.6916, 0.8037, 0.2693], ["O", 0.9783, 0.2823, 0.1256], ["O", 0.768, 0.0653, 0.3147], ["O", 0.9494, 0.9982, 0.5303], ["Sr", 0.4188, 0.3069, 0.1845], ["O", 0.739, 0.9065, 0.569], ["O", 0.0984, 0.2938, 0.8283], ["O", 0.6619, 0.6156, 0.6367], ["Lu", 0.4666, 0.3552, 0.9214], ["Sr", 0.8884, 0.406, 0.9824], ["Lu", 0.7422, 0.5206, 0.5193], ["O", 0.3675, 0.48, 0.2436], ["Sr", 0.9624, 0.6135, 0.7689], ["O", 0.8696, 0.6313, 0.473], ["O", 0.8494, 0.4991, 0.1496], ["Sr", 0.8236, 0.2023, 0.4841]]}, "run_times": ["r²SCAN and HSE06 on the channel's crystal in our DFT code (8 atoms): 8 s on 16 vCPUs (Intel Xeon).", "melt, quench and vibrations of the glass with PET-MAD, 6 runs (98 atoms): 769 to 1,859 s each on 4 vCPUs (AMD EPYC, Intel Xeon).", "r²SCAN relaxation of the glass in our DFT code, 6 runs (98 atoms): 240 to 735 s each on 16 vCPUs (AMD EPYC).", "levels of the glass in our DFT code, once with HSE06 and twice with dielectric-dependent PBE0, 6 runs (98 atoms): 498 to 1,019 s each on 16 vCPUs (AMD EPYC, Intel Xeon).", "melt and quench of the insulator on the channel with PET-MAD, 10 runs (273 atoms): 699 to 1,386 s each on 16 vCPUs (AMD EPYC, Intel Xeon).", "r²SCAN relaxation of the stack in our DFT code, 10 runs (369 atoms): 348 to 1,067 s each on 16 vCPUs (AMD EPYC, Intel Xeon)."]}